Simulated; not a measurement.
{"formula": "CrB", "space_group": "Cmcm", "property": "dilute substitutional solute", "of": {"solute": "C", "on_the_site_of": "B"}, "method": {"name": "r²SCAN supercell, relaxed in a fixed cell and corrected for its strain", "program": "dft", "known_error": "In pure non-magnetic metals, plain r²SCAN missed 22 measured heats of solution by 0.13 eV on average and up to 0.5, 32 changes of volume by 0.6 Å³ and up to 3.8, with transition metals' the worst, and 18 bindings with a vacancy by 0.07 eV and up to 0.2, and all three heats at saturation were 0.3 to 0.7 eV too high; no compound was checked; no magnet was checked in this functional."}, "notes": ["One atom of C took the place of one of B in an antiferromagnetic supercell of 96 atoms that repeats every 9.7 Å, and the atoms were relaxed in the fixed cell.", "The remaining notes are on the crystal's structure and ground state.", "A real form can lie above another if it is made at high pressure or temperature. DFT can also misrank two forms, as r²SCAN puts rutile above anatase, and hcp Co above bcc.", "r²SCAN puts the magnetic metals Cr, Fe and Co too low in energy beside many of their compounds, so one that has been made can seem unstable, most of all where that element is among its competing phases."], "caution": "Some of these results are doubtful; see the notes after them.", "values": {"heat_of_solution_from_its_element_eV": null, "heat_of_solution_at_saturation_eV": null, "change_of_volume_Å3_per_solute_atom": null}, "structure": {"cell": {"a": 2.905, "b": 7.815, "c": 2.912}, "sites": [["Cr", "4c", 0, 0.1453, 0.25], ["B", "4c", 0, 0.4351, 0.25]], "relaxed_in": "r²SCAN", "starting_structure": "a measured one from the Crystallography Open Database"}, "ground_state": {"method": "r²SCAN", "program": "dft", "energy_above_hull_meV_per_atom": 7, "magnetic_order": "antiferromagnetic"}, "notes_on_the_results": {"notes": ["With the C on B, a check fails. It changes the moments of atoms over 5.1 Å away by up to 1.4 μB, so the supercell has left the crystal's magnetic state. So the numbers below are only as calculated, and none counts as a value.", "Its heat of solution on B is 0.72 eV, counted from graphite (space group P6_3/mmc). That is for the growth of the host that favours the solute most, with a chemical potential, counted from the element at 0 K, of −0.83 eV for B, in equilibrium with elemental Cr. None of the compounds of C that were calculated would form first in that growth, so the heat at saturation is the same. The higher the heat at saturation, the less dissolves there. The other elements' sites weren't calculated, and may be cheaper.", "Relaxing moves the nearest atoms: 2 B by 0.01 Å inwards. The C ends 0.05 Å off the site, and as nearest neighbours has 2 B at 1.73 Å. By the cell's stress and the host's bulk modulus, each atom of C would swell the crystal by 1.7 Å³, or 20% of a mean atom's volume. The C has next to no moment.", "No site between the atoms was calculated. The cell was relaxed again after the C had been pushed 0.3 Å off its place, so that no symmetry could hold it. That gained no more than 0.02 eV. A lower form may still have been missed. Zero-point motion and the entropy of vibrations are left out.", "The remaining notes are on the crystal's structure and ground state.", "The crystal lies 7 meV per atom above another structure of this formula, one from the Materials Project in space group I4_1/amd.", "DFT often gives a metal weak moments that the real one lacks, so this one's may not be real."]}, "run_times": {"this_property": ["Choice of a supercell: 2 s on 16 vCPUs (AMD EPYC).", "r²SCAN single point (8 atoms, 2,304 k-points, spin-polarised): 60 s on 16 vCPUs (AMD EPYC).", "r²SCAN single point, 3 runs (spin-polarised): from 46 s (8 atoms, 2,304 k-points) to 21 min (96 atoms, 192 k-points) on 16 vCPUs (AMD EPYC), summing to 22 min.", "r²SCAN relaxation in a fixed cell, 3 runs (96 atoms, 3×3×3 k-mesh, spin-polarised): from 9.0 min (6 steps) to 23 min (12 steps) on 16 vCPUs (AMD EPYC), summing to 41 min.", "Together these used 17 vCPU-hours.", "Its runs, timed or not, include those on the perfect crystal, but not any shared ones behind its elements' energies and its competing phases."]}}